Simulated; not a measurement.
{"formula": "CsRbPdS2", "space_group": "Imm2", "property": "relaxed structure and formation energy", "method": {"name": "r²SCAN+rVV10", "program": "dft"}, "notes": ["A learned potential took the relaxation's first steps, and DFT finished it. No distortion of lower symmetry was looked for, except any that an order of spins or orbitals brings, so the crystal may be unstable against one.", "The hull is built from a list of measured and predicted phases of these elements, in the same method. Most of those were relaxed by a learned potential and then loosely by DFT, which in a few left the potential's cell as it was.", "In our tests the cohesive energies of 22 transition metals missed by 0.4 eV per atom on average, and a compound carries its elements' errors in proportion.", "Our list of phases has no other structure of this formula, so none was compared.", "The gap in r²SCAN+rVV10 is typically 20 to 30% too narrow, by our tests."], "structure": {"cell": {"a": 3.671, "b": 7.409, "c": 10.054}, "sites": [["Cs", "2a", 0, 0, 0], ["Rb", "2a", 0, 0, 0.3803], ["Pd", "2b", 0, 0.5, 0.1885], ["S", "4d", 0, 0.2065, 0.6886]], "relaxed_in": "r²SCAN+rVV10", "before_relaxation": {"source": "a calculated one from the Open Quantum Materials Database", "space_group": "Imm2", "cell": {"a": 3.735, "b": 7.515, "c": 10.234}, "sites": [["Cs", "2a", 0, 0, 0], ["Rb", "2a", 0, 0, 0.3794], ["Pd", "2b", 0, 0.5, 0.1887], ["S", "4d", 0, 0.2033, 0.6888]]}}, "values": {"formation_energy_eV_per_atom": -1.072, "energy_above_hull_meV_per_atom": 10, "cohesive_energy_eV_per_atom": 3.51, "band_gap_eV": 1.28, "gap_is_direct": false, "least_direct_gap_eV": 1.76, "density_g_per_cm3": 4.72, "volume_Å3_per_atom": 27.34, "magnetic_order": "none", "dimensions_of_bonding": 3, "is_polar": true, "nearest_neighbours_Å": {"Pd–S": 2.39, "Cs–S": 3.42, "Rb–S": 3.44}, "neighbours": {"Cs": "6 S (4 at 3.42 and 2 at 3.49 Å)", "Rb": "6 S (4 at 3.44 and 2 at 3.46 Å)", "Pd": "4 S at 2.39 Å [PdS₄ square, angles 80 to 100°]", "S": "2 Pd at 2.39 Å (100° apart), 3 Cs (2 at 3.42 and 1 at 3.49 Å) and 3 Rb (2 at 3.44 and 1 at 3.46 Å)"}, "shortest_distances_of_other_pairs_Å": {"Rb–Pd": 3.6, "Cs–Pd": 3.63, "Cs–Cs": 3.67, "Rb–Rb": 3.67, "Pd–Pd": 3.67, "Cs–Rb": 3.82}, "lowest_mixture_of_other_formulas": [{"formula": "Cs2PdS2", "space_group": "Immm", "share_of_atoms": 0.5, "formation_energy_eV_per_atom": -1.091, "structure_is_by_analogy": true}, {"formula": "Rb2PdS2", "space_group": "Immm", "share_of_atoms": 0.5, "formation_energy_eV_per_atom": -1.072, "structure_is_by_analogy": true}], "energy_above_that_mixture_meV_per_atom": 10}, "notes_on_the_results": {"notes": ["Through its 4 S, Pd shares edges with 2 Pd. That count leaves out Cs and Rb.", "The formation energy is relative to bcc Cs, bcc Rb, fcc Pd (ferromagnetic in r²SCAN+rVV10, unlike the real metal; the moments lower that metal by about 10 meV per Pd atom) and orthorhombic S₈.", "No moments survive from a start with parallel spins.", "The band gap is indirect, from Γ to a point near k = (0.29, 0.53, 0). The least direct gap lies at the zone-boundary point k = (0.5, 0.5, 0.5). Here k is in the reciprocal axes of the conventional cell."], "on_the_method": {"known_error": "On compounds with a large volume per atom in our tests, it missed measured formation enthalpies by 0.06 eV per atom and volumes by 1.7% on average. Its competing phases and elements may have used any of our builds. Put on one zero, their energies agreed within 0.13 meV per atom in nine of ten, but about one magnetic run in fifty ended in another state."}}, "run_times": {"relaxation_and_ground_state": ["The learned potential PET-MAD, first guess at the structure, which DFT may not use (5 atoms): 12 s on 4 vCPUs (AMD EPYC).", "r²SCAN+rVV10 single point, 2 runs (5 atoms): 15 s (72 k-points, spin-polarised) and 23 s (288 k-points) on 4 vCPUs (Intel Xeon).", "r²SCAN+rVV10 relaxation (5 atoms, 72 k-points, 5 steps): 41 s on 4 vCPUs (Intel Xeon).", "r²SCAN+rVV10 single point with band energies, 2 runs (5 atoms, 72 k-points): 13 s (bands at 32 k-points) and 20 s (bands at 94 k-points) on 4 vCPUs (Intel Xeon).", "Together these used 8.3 vCPU-minutes."]}}